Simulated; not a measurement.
{"formula": "Ag2GeTe3", "space_group": "Cmc2_1", "property": "Seebeck coefficient against doping and temperature", "of": {"carriers": "holes"}, "method": {"name": "Boltzmann equation at a constant relaxation time, on HSE06's bands with spin–orbit coupling, as our own script fitted them to its levels and r²SCAN's", "program": "The DFT code and BoltzTraP2 26.3.1", "known_error": "In our tests on five undoped semimetals at 300 K, it had the wrong sign in two, and missed the measured coefficients by 8 to 79 μV/K, while it gave another, Fe₂VAl, a false gap of about 1 eV. In later tests with the DFT code on ScAs and WSi₂, whose bands overlap by over 1 eV, it had the right signs, and missed their small coefficients by up to 7 μV/K. In our tests on 16 doped crystals with gaps under 1 eV in r²SCAN, it missed 66 measured coefficients by 20 μV/K in the median, and nine in ten by under 70."}, "notes": ["BoltzTraP2 interpolated the bands from 152 k-points that symmetry leaves distinct, and misses further points near the edges by about 4 meV.", "The undoped values hang on the gap, and the coefficient above all on the assumption that electrons and holes have the same relaxation time. At 300 K they hold only for a perfect crystal, since a real one's defects can outnumber so few carriers.", "Each mass is that of one parabolic band with as many holes and the same conductivity or Seebeck coefficient. Those are of the holes alone, and count the undoped crystal's own among them.", "The values without an axis are for grains of all orientations side by side.", "While one sign of carrier conducts, the coefficient depends on how the relaxation time changes with energy, and not on its length. The second set of values has scattering in proportion to the density of states, which in doped crystals missed measurements by more, nearly always falling short, and sometimes had the wrong sign.", "Doping only moves the Fermi level in the static crystal's bands, which is crude at 10²¹ per cm³. Phonon drag and polarons are left out, and whether the crystal can be so doped or so heated isn't calculated.", "The remaining notes are on the crystal's structure and ground state.", "The ground state's two gaps alone don't show whether spin–orbit coupling has inverted the bands.", "r²SCAN+rVV10 puts Cu's and Ag's filled d levels too high, so such a compound's gap is typically 0.6 to 1.1 eV too narrow, and can close.", "With spin–orbit coupling a gap in r²SCAN+rVV10 is usually too narrow, unless the bands are inverted, so it needn't be nearer the real one than the gap without."], "caution": "The crystal's structure or ground state is in some doubt; see the notes after the results.", "values": {"net_doping_per_cm3": [1e+18, 1e+19, 1e+20, 1e+21], "seebeck_coefficient_microvolt_per_K": {"300 K": [381, 200, 88, 36], "600 K": [438, 321, 164, 65], "900 K": [38, 325, 221, 88]}, "seebeck_coefficient_with_scattering_by_density_of_states_microvolt_per_K": {"300 K": [287, 117, 28, 19], "600 K": [26, 212, 72, 20], "900 K": [-230, 14, 113, 28]}, "seebeck_coefficient_by_axis_microvolt_per_K": {"a": {"300 K": [412, 227, 107, 19], "600 K": [392, 342, 169, 43], "900 K": [-136, 266, 214, 69]}, "b": {"300 K": [380, 202, 96, 41], "600 K": [459, 331, 175, 71], "900 K": [87, 348, 233, 91]}, "c": {"300 K": [376, 194, 79, 37], "600 K": [439, 310, 155, 67], "900 K": [86, 330, 216, 90]}}, "conductivity_over_relaxation_time_1e18_per_ohm_m_s": {"300 K": [0.074, 0.67, 4.6, 28], "600 K": [0.057, 0.51, 4.2, 27], "900 K": [0.24, 0.47, 3.7, 26]}, "conductivity_over_relaxation_time_by_axis_1e18_per_ohm_m_s": {"a": {"300 K": [0.024, 0.24, 2.2, 11], "600 K": [0.025, 0.21, 2.0, 10], "900 K": [0.16, 0.22, 1.7, 9.9]}, "b": {"300 K": [0.067, 0.6, 4.3, 31], "600 K": [0.052, 0.47, 4.1, 31], "900 K": [0.22, 0.45, 3.8, 29]}, "c": {"300 K": [0.13, 1.2, 7.3, 41], "600 K": [0.093, 0.83, 6.6, 40], "900 K": [0.35, 0.72, 5.7, 38]}}, "undoped_seebeck_coefficient_microvolt_per_K": {"300 K": -461, "600 K": -188, "900 K": -39}, "undoped_seebeck_coefficient_with_scattering_by_density_of_states_microvolt_per_K": {"300 K": -741, "600 K": -377, "900 K": -241}, "undoped_seebeck_coefficient_by_axis_microvolt_per_K": {"a": {"300 K": -670, "600 K": -344, "900 K": -204}, "b": {"300 K": -402, "600 K": -139, "900 K": 7}, "c": {"300 K": -395, "600 K": -140, "900 K": 11}}, "undoped_conductivity_over_relaxation_time_1e18_per_ohm_m_s": {"300 K": 0.00016, "600 K": 0.03, "900 K": 0.24}, "undoped_conductivity_over_relaxation_time_by_axis_1e18_per_ohm_m_s": {"a": {"300 K": 0.00011, "600 K": 0.021, "900 K": 0.17}, "b": {"300 K": 0.00012, "600 K": 0.024, "900 K": 0.22}, "c": {"300 K": 0.00024, "600 K": 0.044, "900 K": 0.35}}, "undoped_carriers_of_each_sign_per_cm3": {"300 K": 420000000000000.0, "600 K": 1.7e+17, "900 K": 2.6e+18}, "fermi_level_below_the_valence_band_top_eV": {"300 K": [-0.05, 0.02, 0.13, 0.37], "600 K": [-0.17, -0.05, 0.1, 0.36], "900 K": [-0.24, -0.14, 0.05, 0.34]}, "conductivity_mass_in_electron_masses": {"300 K": [0.38, 0.42, 0.61, 1.0], "600 K": [0.54, 0.56, 0.67, 1.0], "900 K": [0.68, 0.69, 0.76, 1.1]}, "seebeck_mass_in_electron_masses": {"300 K": [0.42, 0.45, 0.67, 1.2], "600 K": [0.59, 0.61, 0.75, 1.1], "900 K": [0.75, 0.75, 0.83, 1.0]}, "highest_power_factor_over_relaxation_time_1e10_W_per_m_K2_s": {"300 K": 3.9, "600 K": 13, "900 K": 23}, "doping_at_that_power_factor_per_cm3": {"300 K": 2e+20, "600 K": 4e+20, "900 K": 4e+20}, "seebeck_coefficient_at_that_power_factor_microvolt_per_K": {"300 K": 68, "600 K": 101, "900 K": 132}, "with_a_coefficient_of_at_least_100_microvolt_per_K": {"highest_power_factor_over_relaxation_time_1e10_W_per_m_K2_s": {"300 K": 3.3}, "doping_at_that_power_factor_per_cm3": {"300 K": 7e+19}, "seebeck_coefficient_at_that_power_factor_microvolt_per_K": {"300 K": 101}}, "gap_of_these_bands_eV": 0.44}, "structure": {"cell": {"a": 13.237, "b": 7.665, "c": 7.277}, "sites": [["Ag", "8b", 0.1619, 0.1603, 0], ["Ge", "4a", 0, 0.3379, 0.4751], ["Te", "4a", 0, 0.3388, 0.8473], ["Te", "8b", 0.1621, 0.1807, 0.3775]], "relaxed_in": "r²SCAN+rVV10", "starting_structure": "a calculated one from the Alexandria database"}, "ground_state": {"method": "r²SCAN+rVV10", "program": "dft", "energy_above_hull_meV_per_atom": 19, "magnetic_order": "none"}, "notes_on_the_results": {"notes": ["The bands are r²SCAN's, corrected by a fit to HSE06's own levels at 50 k-points. Near the edges the fit misses a point that is left out of it by about 8 meV, on average.", "The bands have a gap of 0.44 eV, against a gap of 0.13 eV in r²SCAN with spin–orbit coupling.", "Within 0.3 eV of their top, the valence bands have maxima at a point near k = (0.03, 0.03, 0) (one valley, in one spin–orbit branch) and at a point near k = (1, 0.23, 0) (2 valleys, in one spin–orbit branch, 0.28 eV lower). Here k is in the reciprocal axes of the conventional cell. Valleys with a barrier of under 15 meV between them count as one. Where the coupling parts the spins, a valley that is named for a point may lie beside it.", "The undoped crystal's own electrons and holes change the coefficient by 10 μV/K or more up to 10¹⁸ per cm³ at 600 K and up to 10¹⁹ at 900 K, and the second set's often at heavier doping and lower temperature too. Those values hang on the gap, and on giving electrons and holes the same relaxation time.", "The highest power factor is sought among the dopings of 10¹⁷ to 10²¹ per cm³ that give the coefficient the carriers' own sign, and leave the Fermi level within 0.5 eV of the gap. At 300 K its coefficient is under 100 μV/K in size, so the carriers' own conduction of heat would leave a poor thermoelectric.", "The remaining notes are on the crystal's structure and ground state.", "Another structure of this formula, one from our own calculations in space group Cc, lies 6 meV per atom below the crystal."]}, "run_times": {"this_property": ["r²SCAN single point, 2 runs (12 atoms): 21 s (36 k-points) and 44 s (5×5×5 k-mesh) on 4 vCPUs (AMD EPYC).", "r²SCAN single point with band energies (12 atoms, 72 k-points, bands at 76 k-points): 26 s on 16 vCPUs (AMD EPYC).", "r²SCAN single point with band energies, 2 runs (12 atoms, 72 k-points): 24 s (bands at 7 k-points) and 32 s (bands at 11 k-points) on 4 vCPUs (AMD EPYC).", "r²SCAN+SOC single point with band energies, 8 runs (12 atoms, 60 k-points): from 14 s (bands at 5 k-points) to 85 s (bands at 56 k-points) on 16 vCPUs, summing to 5.6 min.", "Gaussian-process model of a hybrid's correction to the bands, 4 runs: 1 to 2 s each on 4 vCPUs (AMD EPYC), summing to 6 s.", "HSE06+SOC single point with band energies, 7 runs (12 atoms, 3×3×3 k-mesh, bands at 6 k-points, light settings): 1.7 to 5.2 min each on 32 vCPUs, summing to 26 min.", "BoltzTraP2, band interpolation and Boltzmann transport (12 atoms, 12 bands, 152 irreducible k-points): 13 s on 4 vCPUs (AMD EPYC).", "BoltzTraP2, band interpolation and search for valleys (12 atoms, 12 bands, 152 irreducible k-points): 9 s on 4 vCPUs (AMD EPYC).", "Together these used 16 vCPU-hours."]}}